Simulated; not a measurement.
{"formula": "Nb2Ni3Ru3", "space_group": "Pmmm", "property": "optical response and colour of a metal", "method": {"name": "r²SCAN", "program": "dft", "known_error": "In our tests on 21 metals, its reflectance near 633 nm missed the measured one by 4 percentage points in the median, but by 19 to 28 in copper, TiN and AuAl₂, and in an earlier test by 38 in VN."}, "notes": ["The spectrum is that of independent particles, without local fields or spin–orbit coupling. The free electrons' damping isn't calculated, but taken as 0.1 eV. The transitions between bands are smeared by 0.1 eV, and their lifetimes, which would smooth peaks and dips, are left out.", "A reflectance is a flat surface's at normal incidence, and the colour is that of its mirror reflection in daylight. They and ε are means over polarisations. The film is free-standing and has that mean ε, and the sunlight is AM1.5G. The sphere is far smaller than the wavelength, and a value for a range is a mean over photon energy. The dip is the lowest clear local minimum from 390 to 750 nm, and its place is only rough.", "These are the figures of the magnetic order that is given, and can change much with that order. The plasma energy and colour can be far off if the moments are false.", "The lowest plasmon is taken as the first energy at which ε₁ rises through zero with an ε₂ under 2, or under 5 if that zero is sharp. The strongest peak of energy loss can lie far higher. Over 8 eV ε₁ often grazes zero, so the plasmon can be many eV wide, and another zero could have counted. Its energy hasn't been tested against measurement."], "caution": "The crystal's structure or ground state is in some doubt; see the notes after the results.", "structure": {"cell": {"a": 3.775, "b": 3.831, "c": 7.362}, "sites": [["Nb", "2q", 0, 0, 0.2472], ["Ni", "1e", 0, 0.5, 0], ["Ni", "2t", 0.5, 0.5, 0.2451], ["Ru", "1b", 0.5, 0, 0], ["Ru", "1d", 0.5, 0, 0.5], ["Ru", "1g", 0, 0.5, 0.5]], "relaxed_in": "r²SCAN", "starting_structure": "a calculated one from the Alexandria database"}, "values": {"unscreened_plasma_energy_of_free_electrons_eV": 4.6, "least_unscreened_plasma_energy_over_polarisations_eV": 3.61, "polarisation_of_plasmon_and_onset": "along b", "lowest_plasmon_eV": 9.66, "interband_onset_eV": null, "reflectance_percent": {"450 nm": 64, "550 nm": 66, "633 nm": 65, "650 nm": 65}, "permittivity_at_633_nm": {"ε1": 2.9, "ε2": 45}, "dip_in_reflectance": {"wavelength_nm": 410, "reflectance_percent": 61}, "interband_ε2": {"0.5 eV": 79, "0.75 eV": 50, "1 eV": 43, "1.25 eV": 48, "1.5 eV": 54, "2 eV": 45, "3 eV": 27, "5 eV": 9.4}, "colour_CIELAB": {"L*": 85, "a*": -1, "b*": 1, "C*": 1}, "sunlight_absorbed_by_an_opaque_piece_percent": 34, "daylight_through_a_10_nm_film_percent": 9, "width_of_hyperbolic_range_eV": 0.0, "absorption_of_a_small_sphere_in_water_um2_per_um3": {"400 to 700 nm": 7.6, "700 to 1350 nm": 2.7}, "mean_interband_ε2_from_800_to_2500_nm": 51}, "ground_state": {"method": "r²SCAN", "program": "dft", "energy_above_hull_meV_per_atom": 3, "magnetic_order": "ferromagnetic", "kind_of_order_is_decided_in_this_method": false}, "notes_on_the_results": {"notes": ["The free electrons' plasma energy is 4.60 eV (4.9 along a, 5.2 along b and 3.6 along c). The plasmon is given for light polarised along b, where the crystal conducts best. That polarisation's ε₁ first rises through zero at 1.15 eV, but with an ε₂ of 43 that is too damped to count as a plasmon. The lowest zero that is sharp, or has little loss, is the plasmon at 9.66 eV.", "Up to 8 eV, the mean ε₂ of the transitions between bands has a local peak of 54 at 1.5 eV. For light polarised along b, the ε₂ of the transitions between bands is already over 1 at 0.3 eV, the lowest energy that is looked at, so no onset is given. A clear window, in which it stays under 1 just above the plasmon, is looked for only where the plasmon lies under 5 eV.", "At 633 nm, depending on the polarisation, it reflects 66% along a, 63% along b and 66% along c, a contrast of 4 points by the unrounded values.", "The absorption of a small sphere of it in water has no strong, clear peak between 0.5 and 5 eV, but rises to 39 μm² per μm³ by 5 eV. The sphere's plasmon needs ε₁ near −3.5 and a small ε₂.", "From 0.76 eV to 1.14 eV, ε₁ is negative for one polarisation and positive for another, and that is the widest of several such stretches. But to count as hyperbolic it has to be larger in size than ε₂ in both, and no such range is 0.05 eV wide. Within that stretch it comes nearest at 0.88 eV, where ε is 8.9 + 47i along a, −14 + 51i along b and 14 + 45i along c.", "The remaining notes are on the crystal's structure and ground state.", "The magnetic order is undecided, since the lowest states are too close to rank with confidence. DFT often gives a metal weak moments that the real one lacks, so this one's may not be real."]}, "run_times": {"this_property": ["r²SCAN single point with independent-particle optics (8 atoms, 810 k-points, 405-point k-mesh for the optics, 140 bands, k·p interpolation between the k-points, spin-polarised): 80 s on 16 vCPUs (AMD EPYC)."]}}